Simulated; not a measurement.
{"material": "amorphous Zn₅₂Ge₂₉In₁₉ oxide", "family": "amorphous oxide semiconductors", "design": {"base": "Zn", "second": "In", "second_percent": 19, "third": "Ge", "third_percent": 29, "fourth": null, "fourth_percent": 0}, "nominal_atomic_percent": {"Ge": 12.16, "In": 7.97, "O": 58.07, "Zn": 21.8}, "method": "One cell of this glass, which learned potentials quenched from the melt and DFT then relaxed. One cell's values scatter about the glass's. Springs kept the hot anions from pairing. So fast a quench leaves more disorder than a real glass has, and the composition may really crystallise or unmix. VASP then calculated the cells in r²SCAN+rVV10 at one k-point, without spin. A cell counts as relaxed if no force is over 0.15 eV/Å. A learned potential proposes how the ions follow a strain or a field, and directions in which it slides are pinned. That can leave one cell's modulus a fifth too high. The moduli are Voigt's averages, an upper bound. Neighbours are counted within 1.32 times the cation's usual distance to its three nearest anions, and their means are over the cations. The mean bond length averages each kind of bond's median. The formation energy is from the elements' crystals and molecules, whose runs had their own cutoff and k-meshes, with no correction. The electrons' responses are plain r²SCAN's. ε∞ is from our DFT code, by perturbation theory on a 3×3×3 mesh, with the cells as VASP had relaxed them. The ions' part of κ is VASP's, with Born charges from a finite field at one k-point. The spectrum is VASP's, of independent electrons on a 3×3×3 mesh, with the empty bands raised by HSE06's shift. Tauc's line is fitted where α is 30,000 to 200,000 per cm, and no gap is given where it ends well below the cells' lowest transitions. The index is at 633 nm, from our DFT code's ε∞, with that spectrum's dispersion.", "check_against_measurements": {"summary": "Against measurements on dense films and bulk glasses of oxides and oxynitrides, this method's mean error, and its root-mean-square error in a change, were: density 1% low and 5% (45 cases); Young's modulus 18% low and 21% (29 cases); index 1% high and 3% (34 cases); dielectric constant κ 3% low and 37% (76 cases); Tauc gap 13% low and 23% (31 cases, and 1 with no value). Over amorphous materials of all sorts, they were 1% high and 2% for 50 bond lengths, and 1% high and 13% for 53 coordination numbers. No formation energy or thermal conductivity was compared. Those cases had ε∞ from VASP's finite field at one k-point, so the index and κ with our DFT code's ε∞ haven't been compared with measurements.", "properties": {"density": {"bar": "met", "least_change_taken_as_resolved": "12%"}, "Young's modulus": {"bar": "missed, with an error in a change of 21% (23% among films), against a bar of 11% and 64% for predicting no change", "least_change_taken_as_resolved": "26%"}, "refractive index": {"bar": "missed, with an error in a change of 4.1% among films, against a bar of 3.5% and 19% for predicting no change", "least_change_taken_as_resolved": "7%"}, "dielectric constant κ": {"bar": "missed, with an error in a change of 37% (45% among films), against a bar of 15% and 90% for predicting no change", "least_change_taken_as_resolved": "57%"}, "mean bond length": {"bar": "missed, with an error in a change of 2.7% among films, against a bar of 2% and 22% for predicting no change", "least_change_taken_as_resolved": "4%"}, "mean coordination number": {"bar": "missed, with an error in a change of 13% (15% among films), against a bar of 10% and 69% for predicting no change", "least_change_taken_as_resolved": "17%"}}}, "atoms_in_the_cell": {"Ge": 12, "In": 8, "O": 58, "Zn": 22}, "density_g_per_cm3": 5.459, "youngs_modulus_gpa": 88.265, "mean_coordination": 4.548, "mean_bond_length_angstrom": 1.972, "formation_energy_ev_per_atom": -1.686, "static_dielectric_constant": 10.951, "refractive_index": 1.994, "bulk_modulus_gpa": 91.068, "shear_modulus_gpa": 32.972, "electronic_dielectric_constant": 3.812, "hse06_gap_between_levels_at_gamma_ev": 2.721, "failures": [], "structure_from_the_learned_potential": {"cubic_cell_side_angstrom": 10.844, "positions_angstrom": {"Ge": [[1.588, 0.124, 10.065], [7.846, 5.324, 2.143], [0.439, 7.885, 2.914], [7.537, 3.903, 6.931], [5.974, 1.5, 1.296], [10.682, 4.543, 7.045], [4.276, 4.134, 0.41], [1.195, 0.988, 2.31], [3.062, 0.027, 5.317], [6.286, 9.137, 1.219], [8.21, 2.339, 9.648], [5.643, 0.31, 7.264]], "In": [[2.531, 6.019, 8.709], [8.537, 10.058, 6.282], [4.231, 3.228, 6.521], [4.837, 6.427, 6.42], [9.691, 1.9, 5.071], [7.749, 7.628, 3.802], [8.354, 7.117, 7.558], [10.126, 3.063, 1.408]], "O": [[4.672, 8.334, 1.985], [7.974, 9.654, 0.531], [8.602, 6.444, 9.593], [9.691, 8.433, 2.372], [3.675, 4.972, 1.896], [10.02, 3.223, 3.52], [6.684, 0.041, 5.84], [10.809, 10.436, 9.646], [8.915, 5.108, 6.921], [0.618, 4.396, 0.441], [4.591, 2.494, 0.949], [1.763, 8.642, 2.025], [5.45, 1.987, 7.609], [7.464, 3.689, 8.724], [6.219, 10.117, 8.539], [8.941, 9.032, 8.166], [1.538, 0.147, 3.784], [7.445, 6.985, 1.667], [9.849, 2.647, 10.102], [10.247, 0.342, 6.501], [8.38, 1.002, 8.55], [4.144, 10.413, 6.749], [9.234, 10.823, 4.216], [6.993, 9.421, 2.909], [10.464, 2.839, 6.88], [1.848, 9.929, 6.135], [0.533, 5.356, 5.686], [3.887, 7.586, 8.027], [7.801, 2.761, 5.617], [3.374, 4.967, 7.102], [3.261, 7.17, 5.169], [6.364, 6.775, 7.962], [1.756, 2.634, 2.401], [5.33, 10.706, 1.062], [8.672, 5.732, 3.668], [4.105, 10.204, 3.976], [3.076, 1.786, 5.367], [10.388, 0.945, 1.718], [6.047, 4.571, 6.411], [10.734, 7.549, 10.575], [1.171, 7.566, 7.781], [6.497, 4.343, 2.62], [0.327, 8.176, 4.626], [1.593, 1.592, 9.122], [5.543, 5.269, 0.001], [0.685, 6.154, 2.742], [7.335, 1.907, 0.276], [8.783, 4.593, 0.897], [4.575, 3.703, 4.418], [2.559, 9.567, 9.673], [0.579, 4.874, 8.606], [2.17, 0.301, 0.952], [5.903, 8.151, 10.628], [2.721, 6.665, 10.738], [5.783, 6.842, 4.39], [8.259, 8.099, 5.714], [3.178, 4.098, 9.91], [6.435, 1.507, 2.991]], "Zn": [[8.933, 7.824, 0.489], [7.994, 10.162, 9.495], [4.273, 8.088, 3.899], [5.442, 8.375, 8.79], [6.883, 5.625, 9.589], [1.867, 5.52, 1.362], [9.037, 10.325, 2.326], [0.23, 10.075, 5.013], [3.107, 2.876, 3.627], [10.742, 8.59, 8.86], [6.514, 3.115, 4.141], [1.363, 3.339, 9.832], [1.659, 8.247, 0.107], [2.655, 9.055, 7.693], [4.535, 6.967, 0.523], [10.514, 1.174, 8.261], [6.052, 10.733, 4.012], [4.962, 5.362, 3.395], [10.474, 5.05, 3.986], [3.406, 9.882, 1.98], [1.471, 7.149, 5.845], [10.212, 5.577, 10.289]]}}, "structure_relaxed_by_dft": {"cubic_cell_side_angstrom": 10.813, "positions_angstrom": {"Ge": [[1.615, 0.135, 10.031], [7.802, 5.303, 2.112], [0.43, 7.859, 2.901], [7.51, 3.886, 6.914], [5.968, 1.493, 1.299], [10.657, 4.531, 7.023], [4.271, 4.11, 0.416], [1.185, 0.978, 2.312], [3.019, 0.029, 5.285], [6.272, 9.089, 1.227], [8.192, 2.329, 9.616], [5.608, 0.331, 7.261]], "In": [[2.517, 6.011, 8.692], [8.495, 10.055, 6.303], [4.181, 3.224, 6.506], [4.828, 6.407, 6.397], [9.676, 1.884, 5.052], [7.765, 7.616, 3.793], [8.339, 7.103, 7.536], [10.093, 3.046, 1.39]], "O": [[4.66, 8.302, 1.977], [7.956, 9.635, 0.542], [8.579, 6.441, 9.57], [9.642, 8.398, 2.37], [3.661, 4.938, 1.906], [9.986, 3.198, 3.498], [6.654, 0.061, 5.838], [10.797, 10.417, 9.631], [8.892, 5.096, 6.904], [0.619, 4.368, 0.438], [4.57, 2.46, 0.929], [1.754, 8.644, 2.034], [5.425, 2.013, 7.602], [7.448, 3.69, 8.712], [6.192, 10.1, 8.53], [8.914, 9.014, 8.164], [1.513, 0.15, 3.803], [7.407, 6.975, 1.653], [9.848, 2.609, 10.05], [10.228, 0.333, 6.496], [8.336, 0.999, 8.5], [4.115, 10.395, 6.728], [9.188, 10.791, 4.207], [6.973, 9.394, 2.914], [10.443, 2.825, 6.858], [1.832, 9.86, 6.106], [0.545, 5.331, 5.657], [3.873, 7.562, 7.997], [7.788, 2.747, 5.6], [3.335, 4.967, 7.076], [3.257, 7.123, 5.129], [6.352, 6.753, 7.931], [1.744, 2.628, 2.385], [5.321, 10.669, 1.053], [8.633, 5.698, 3.645], [4.088, 10.191, 3.946], [3.043, 1.793, 5.346], [10.35, 0.926, 1.705], [6.016, 4.552, 6.393], [10.72, 7.529, 10.552], [1.156, 7.536, 7.763], [6.455, 4.316, 2.589], [0.302, 8.126, 4.62], [1.633, 1.593, 9.065], [5.547, 5.242, 0.018], [0.675, 6.128, 2.72], [7.355, 1.906, 0.304], [8.749, 4.569, 0.867], [4.558, 3.704, 4.411], [2.59, 9.542, 9.651], [0.574, 4.863, 8.591], [2.18, 0.306, 0.956], [5.896, 8.123, 10.587], [2.722, 6.65, 10.711], [5.788, 6.836, 4.383], [8.239, 8.097, 5.708], [3.184, 4.092, 9.869], [6.43, 1.506, 2.993]], "Zn": [[8.905, 7.793, 0.466], [7.964, 10.14, 9.487], [4.274, 8.084, 3.896], [5.423, 8.356, 8.757], [6.861, 5.611, 9.56], [1.866, 5.502, 1.354], [8.993, 10.302, 2.311], [0.193, 10.016, 5.009], [3.093, 2.894, 3.605], [10.715, 8.576, 8.836], [6.495, 3.121, 4.14], [1.368, 3.326, 9.796], [1.665, 8.238, 0.117], [2.652, 9.04, 7.672], [4.533, 6.937, 0.516], [10.504, 1.186, 8.238], [6.04, 10.702, 4.018], [4.946, 5.366, 3.394], [10.44, 5.027, 3.967], [3.422, 9.867, 1.96], [1.48, 7.127, 5.828], [10.192, 5.566, 10.26]]}}, "run_times": ["r²SCAN response to a field in our DFT code, 4 runs (98 to 100 atoms): 27 to 42 s each on one H100."]}